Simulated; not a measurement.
{"formula": "CsYSeS", "space_group": "P-3m1", "property": "electric field gradients and quadrupole couplings", "method": {"name": "r²SCAN+rVV10", "program": "dft", "known_error": "In our tests on 74 crystals, 83 quadrupole couplings of various elements lay typically 10% from the measured ones, and within 25% four times in five, though small ones can be far off."}, "notes": ["The gradients are for atoms at rest. Vzz is the tensor's principal value of largest size. A coupling is the size of eQVzz/h, for the isotope's tabulated quadrupole moment Q (Stone, IAEA, INDC(NDS)-0833, 2021). A site's number counts its element's sites in the structure's order.", "The remaining notes are on the crystal's structure and ground state.", "The gap in r²SCAN+rVV10 is typically 20 to 30% too narrow, by our tests."], "structure": {"cell": {"a": 4.135, "c": 16.308}, "sites": [["Cs", "2d", "1/3", "2/3", 0.2428], ["Y", "1a", 0, 0, 0], ["Y", "1b", 0, 0, 0.5], ["Se", "2d", "1/3", "2/3", 0.5973], ["S", "2d", "1/3", "2/3", 0.9117]], "relaxed_in": "r²SCAN+rVV10", "starting_structure": "a calculated one from the Open Quantum Materials Database"}, "values": {"sites": {"Cs": {"Vzz_1e21_V_per_m2": -16.8, "asymmetry": 0.0, "isotope": "133Cs", "quadrupole_coupling_size_MHz": 1.39, "highest_NQR_line_MHz": 0.298}, "Y1": {"Vzz_1e21_V_per_m2": 3.22, "asymmetry": 0.0}, "Y2": {"Vzz_1e21_V_per_m2": 0.7, "asymmetry": 0.0}, "Se": {"Vzz_1e21_V_per_m2": 0.66, "asymmetry": 0.0}, "S": {"Vzz_1e21_V_per_m2": -0.68, "asymmetry": 0.0, "Vzz_axis": "along c", "isotope": "33S", "quadrupole_coupling_size_MHz": 1.14, "highest_NQR_line_MHz": 0.57}}}, "ground_state": {"method": "r²SCAN+rVV10", "program": "dft", "energy_above_hull_meV_per_atom": 4, "magnetic_order": "none"}, "notes_on_the_results": {"notes": ["By Löwdin's projections, S's p orbital along the axis of Vzz holds 1.60 electrons, and the two across it 1.61 each on average. These counts move charge from anions to cations, so they compare only between sites with like neighbours, and to about 0.03 electron. In our tests an imbalance of under 0.2 electron followed the gradient poorly."]}, "run_times": {"this_property": ["r²SCAN+rVV10 single point with electric field gradients (8 atoms, 225 k-points): 28 s on 4 vCPUs (Intel Xeon).", "r²SCAN+rVV10 single point (8 atoms, 225 k-points): 28 s on 4 vCPUs (Intel Xeon).", "Together these used 3.7 vCPU-minutes."]}}